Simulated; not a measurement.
{"formula": "Nb6WIr", "space_group": "Amm2", "property": "Mössbauer parameters", "of": {"nucleus": "193Ir"}, "method": {"name": "r²SCAN", "program": "dft", "known_error": "These runs use's own PAW data, which differ from the ground state's."}, "notes": ["Spin–orbit coupling is left out, which can move the gradients at and beside W and Ir. In our tests it moved some heavy elements' by next to nothing, and Bi's in Bi₂Se₃ by over half."], "values": {"sites": {"Ir": {"isomer_shift_mm_per_s": 1.46, "quadrupole_splitting_mm_per_s": 0.66, "Vzz_1e21_V_per_m2": 4.01, "asymmetry": 0.68, "Vzz_axis": "along a"}}}, "structure": {"cell": {"a": 4.57, "b": 6.484, "c": 9.212}, "sites": [["Nb", "2a", 0, 0, 0], ["Nb", "2b", 0.5, 0, 0.2504], ["Nb", "4d", 0, 0.2497, 0.2501], ["Nb", "4e", 0.5, 0.2476, 0.4999], ["W", "2a", 0, 0, 0.4989], ["Ir", "2b", 0.5, 0, 0.7496]], "relaxed_in": "r²SCAN", "starting_structure": "a calculated one from the Alexandria database"}, "ground_state": {"method": "r²SCAN", "program": "dft", "energy_above_hull_meV_per_atom": 30, "magnetic_order": "none"}, "notes_on_the_results": {"notes": ["The parameters are for atoms at rest. Velocities are for the γ ray of 73 keV. The splitting has the sign of eQVzz, for the ground level's tabulated quadrupole moment Q of +751 mb (Stone, IAEA, INDC(NDS)-0833, 2021).", "At Ir, a coarser mesh of k-points changes the quadrupole splitting by 0.04 mm/s.", "By Löwdin's projections in the DFT code, Ir's d orbitals hold 7.80 electrons, and dxy + dx²−y² − (dxz + dyz)/2 − dz² is +0.01, with z along the axis of Vzz. These counts move charge from anions to cations, so they compare only between sites with like neighbours, and to about 0.03 electron. A positive imbalance makes Vzz more positive, but uneven p orbitals, which aren't counted, often outweigh it.", "The isomer shift is against Ir metal, from the density at the nucleus by a straight line that is fitted to the measured shifts of 7 sites. So few sites make the known error itself unsure, and five of them are complex ions, which we calculated in salts of our own choice."]}, "run_times": {"this_property": ["r²SCAN single point with electric field gradients (8 atoms, 2,808 k-points): 3.4 min on 4 vCPUs (Intel Xeon).", "r²SCAN single point with electric field gradients on a coarser k-mesh as a check (8 atoms, 1,408 k-points): 2.5 min on 4 vCPUs (Intel Xeon).", "r²SCAN single point (8 atoms, 672 k-points): 40 s on 4 vCPUs (AMD EPYC).", "Together these used 26 vCPU-minutes."]}}